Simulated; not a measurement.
{"formula": "Ag5IO6", "space_group": "R-3c", "property": "the gap in a hybrid made for molecules, with unscreened exchange at long range", "method": {"name": "a long-range corrected hybrid, starting from the crystal as relaxed in r²SCAN", "program": "dft", "settings": {"hybrid": "CAM-B3LYP"}, "run_in": "CAM-B3LYP", "as_run": ["The DFT code calculated the crystal as relaxed in r²SCAN, with no atom moved, in CAM-B3LYP, which has 19% exact exchange at short range and 65% at long range, with parameters fitted to molecules."], "in_general": "CAM-B3LYP (Yanai et al., 2004) and LC-ωPBE (Vydrov and Scuseria, 2006) lack a crystal's screening. Spin–orbit coupling and zero-point motion are left out. Allowing for those, in our tests CAM-B3LYP's gaps were 1 to 3 eV too wide in semiconductors and main-group oxides, and LC-ωPBE's 4 to 5, reaching 5 and 7 with partly filled d shells. CAM-B3LYP was within about 1 eV in alkali halides and alkaline-earth fluorides. The DFT code gives the levels and the moments. Our own scripts find the band edges, taking levels between the k-mesh's points from a like hybrid of shorter range."}, "notes": ["The DFT code calculated the crystal as relaxed in r²SCAN, with no atom moved, in CAM-B3LYP, which has 19% exact exchange at short range and 65% at long range, with parameters fitted to molecules."], "values": {"band_gap_by_CAM-B3LYP_in_eV": 4.04}, "structure": {"cell": {"a": 5.9, "c": 32.557}, "sites": [["Ag", "12c", 0, 0, 0.1486], ["Ag", "18e", 0.2962, 0, 0.25], ["I", "6b", 0, 0, 0], ["O", "36f", 0.051, 0.2873, 0.4666]], "relaxed_in": "r²SCAN", "starting_structure": "a measured one from the Crystallography Open Database"}, "notes_on_the_results": {"notes": ["Band gap (CAM-B3LYP): 4.04 eV, indirect, from the zone-boundary point k = (0, 0.5, 1) to Γ. The least direct gap is 4.13 eV, at Γ. r²SCAN's own gap is 0.31 eV, and its least direct gap is 0.37 eV. Here k is in the reciprocal axes of the conventional cell."]}, "run_times": {"this_calculation": ["CAM-B3LYP single point (24 atoms, 49 k-points): 78 s on 16 vCPUs (AMD EPYC).", "The DFT code, double-range-separated hybrid single point with band energies (24 atoms, 49 k-points, bands at 4 k-points): 5.4 min on 16 vCPUs (Intel Xeon).", "Together these used 1.8 vCPU-hours."]}}